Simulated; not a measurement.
{"formula": "BaNi3Ge2", "space_group": "P6_3/mmc", "property": "plasma frequency and Fermi velocity", "method": {"name": "r²SCAN", "program": "The DFT code and BoltzTraP2 26.3.1", "known_error": "In our tests on 28 metals, its plasma frequencies missed the measured ones by 13% in the median and were mostly too high, most of all in the magnets Fe and FeSn, at 1.7 and 2.6 times the measured."}, "notes": ["BoltzTraP2 interpolated the bands from 224 irreducible k-points. The sums over the Fermi surface are at 300 K, without spin–orbit coupling. The plasma frequency is Drude's, unscreened. All electrons are taken to have one mean free path λ, which isn't calculated. Correlations that make electrons heavier are left out."], "structure": {"cell": {"a": 4.036, "c": 15.078}, "sites": [["Ba", "2b", 0, 0, 0.25], ["Ni", "2a", 0, 0, 0], ["Ni", "4f", "1/3", "2/3", 0.0649], ["Ge", "4f", "1/3", "2/3", 0.5908]], "relaxed_in": "r²SCAN", "starting_structure": "a calculated one from the Alexandria database"}, "values": {"plasma_frequency_eV": 4.47, "rms_fermi_velocity_1e5_m_per_s": 4.93, "resistivity_times_mean_free_path_1e-16_ohm_m2": 13.7, "lowest_plasma_frequency_eV": 1.84, "highest_plasma_frequency_eV": 5.31, "resistivity_times_mean_free_path_along_best_axis_1e-16_ohm_m2": 9.87, "resistivity_times_mean_free_path_along_worst_axis_1e-16_ohm_m2": 61.8}, "ground_state": {"method": "r²SCAN", "program": "dft", "energy_above_hull_meV_per_atom": 22, "magnetic_order": "none"}, "notes_on_the_results": {"notes": ["The plasma frequency is 5.31 eV in the ab plane and 1.84 along c, with a root mean square of 4.47. On their own k-mesh, these sums have 0.56 states per eV and atom at the Fermi level.", "The resistivity times λ is 9.87 × 10⁻¹⁶ Ω m² in the ab plane and 61.8 along c, with a harmonic mean of 13.7."]}, "run_times": {"this_property": ["r²SCAN single point with band energies (12 atoms, 300 k-points, bands at 38 k-points): 20 s on 4 vCPUs (AMD EPYC).", "r²SCAN single point with band energies, 4 runs (12 atoms, 300 k-points): from 16 s (bands at 90 k-points) to 23 s (bands at 320 k-points) on 16 vCPUs (AMD EPYC), summing to 78 s.", "BoltzTraP2, band interpolation and Boltzmann transport, 3 runs (12 atoms): from 6 s (9 bands, 90 irreducible k-points) to 12 s (10 bands, 224 irreducible k-points) on 4 vCPUs (AMD EPYC), summing to 25 s.", "Together these used 24 vCPU-minutes."]}}